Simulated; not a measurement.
{"formula": "Li6FeN4", "space_group": "P4_2/nmc", "property": "band gap", "method": {"name": "HSE06, without phonons or spin–orbit coupling", "program": "dft", "known_error": "In our tests on 44 magnetic insulators of 3d metals, HSE06 missed the measured gap, mostly an edge of absorption, by 0.7 eV on average, and was usually too wide."}, "notes": ["HSE06 can open a false gap in a magnetic chalcogenide, pnictide or intermetallic compound of V, Cr, Fe, Co or Ni that is really a metal, or make a real gap far too wide: in one of our tests three times the measured one.", "The remaining notes are on the crystal's structure and ground state.", "r²SCAN can choose the wrong magnetic order, or give one to a crystal that really has none."], "structure": {"origin_choice": 2, "cell": {"a": 6.4, "c": 4.836}, "sites": [["Li", "4d", 0.25, 0.25, 0.1426], ["Li", "8f", 0.5351, 0.4649, 0.25], ["Fe", "2a", 0.75, 0.25, 0.75], ["N", "8g", 0.25, 0.5155, 0.4353]], "relaxed_in": "r²SCAN", "starting_structure": "a calculated one from the Materials Project"}, "values": {"band_gap_eV": 1.72, "gap_type": "indirect", "valence_top_at": "Z", "conduction_bottom_at": "X", "least_direct_gap_eV": 2.26, "least_direct_gap_at": "X"}, "ground_state": {"method": "r²SCAN", "program": "dft", "energy_above_hull_meV_per_atom": 0, "band_gap_eV": 0.92, "magnetic_order": "antiferromagnetic"}, "run_times": {"this_property": ["HSE06 single point with band energies (22 atoms, 54 k-points, bands at 5 k-points, spin-polarised): 2.2 min on 16 vCPUs (Intel Xeon)."]}}